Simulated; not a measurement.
{"material": "CuPd(110) on W-ended WC(0001) (tungsten carbide structure)", "family": "metal films on conducting carbides and nitrides", "design": {"metal": "CuPd(110)", "substrate": "WC(0001):W"}, "interface": "CuPd(110) on W-ended WC(0001) (tungsten carbide structure)", "metal_structure": "caesium chloride", "model": "A clean film on a clean face, at 0 K. It is strained to a common cell with at least six of its atoms to a layer, and never to a smaller one or a multiple of that, even where the two lattices match, so it usually meets the face at many different sites. The work of adhesion is the work to part them, or twice the metal's surface energy if that is less. The contact angle follows from it by the Young–Dupré equation.", "method": "r²SCAN+rVV10 with PAW at 450 eV, in the DFT code. The learned potential PET-MAD searched for the face's reconstruction and the film's placing, and DFT relaxed the lowest that it found, with the ceramic's lower half held and the film's outer layers rigid. There is no dipole correction. Each material's crystal and surface energy, and an insulator's band edges, were calculated once beforehand, and aren't among this design's timed runs.", "check_against_measurements": {"summary": "The work of adhesion was compared with published wetting, mostly read at second hand (Samsonov 1980, Xiao 1996, Nicholas 1998, Frage 2002, and others). Nearly all is of liquid drops, whose works were divided by 0.78, the median ratio of the liquids' measured tensions to the calculated surface energies. Only six pairs on these crystals were scored, too few for a verdict. Changes between Ag, Cu, Co and Ni on TiN were 0.89 J/m² off, against 1.68 for predicting none. The one change of substrate was 2.7 J/m² off, against a single doubtful angle for Co on ZrN, so the least change is supported only for a change of metal. On TiN and TiC, Ag, Cu, Co and Sn came out 0.5 to 1.2 J/m² too high. Pairs that reacted in the laboratory or were disputed were left out, though some are allowed here, such as Co on TiC. The angle was not scored, and the height is unchecked. Those six are all on the rock salt structure. Two that were found later, Cu on Mo₂C and Ag on Ti₂SnC, were missed by 0.1 and 0.2 J/m². The second was calculated to wet fully, so its value is just twice silver's surface energy. The other structures are unchecked, as are films of Sb, Bi and compounds.", "properties": {"work of adhesion": {"bar": "missed, with an error in a change of 1.30 J/m² where at most 0.45 was allowed, on 4 independent changes where 8 were needed", "least_change_taken_as_resolved": "1.5 J/m²"}}}, "warnings": ["The film is perfectly ordered, and none of its elements is let gather at a face. Its contact angle is only formal."], "work_of_adhesion_J_per_m2": 3.9, "work_to_part_J_per_m2": 4.51, "work_to_part_before_sides_relax_J_per_m2": 4.79, "work_to_part_by_PET_MAD_J_per_m2": 4.1, "given_back_as_sides_relax_J_per_m2": {"film": 0.23, "ceramic": 0.05}, "contact_angle_degrees": 0, "metal_surface_energy_J_per_m2": 1.95, "ceramic_surface_energy_mean_of_both_faces_J_per_m2": 5.39, "first_layer_above_highest_ceramic_atom_angstrom": 2.21, "first_layer_to_nearest_ceramic_atom": {"Cu–W": {"least_angstrom": 2.48, "mean_angstrom": 2.59, "film_atoms": 6, "film_atoms_near_the_least": 6, "near_means_within_angstrom": 0.35}, "Cu–C": {"least_angstrom": 3.58, "mean_angstrom": 3.7, "film_atoms": 6, "film_atoms_near_the_least": 5, "near_means_within_angstrom": 0.35}, "Pd–W": {"least_angstrom": 2.51, "mean_angstrom": 2.57, "film_atoms": 6, "film_atoms_near_the_least": 6, "near_means_within_angstrom": 0.35}, "Pd–C": {"least_angstrom": 3.52, "mean_angstrom": 3.71, "film_atoms": 6, "film_atoms_near_the_least": 5, "near_means_within_angstrom": 0.35}}, "in_the_top_angstrom_of_a_cell_of_the_bare_face": "1 W", "area_angstrom2": 73.2, "film_principal_strains": [0.0002, -0.02], "angle_as_laid_between_film_shortest_in_plane_bond_and_face_shortest_repeat_degrees": 19.1, "k_mesh": [5, 2, 1], "crystals": ["CuPd is indexed in Pm-3m, with a = 2.966 Å, as DFT relaxed it. It started from the Crystallography Open Database's entry 9008813, which PET-MAD relaxed first."], "structure_relaxed_by_PET_MAD": {"cell_angstrom": [[4.36, 2.517, 0.0], [-7.267, 12.586, 0.0], [0.0, 0.0, 26.483]], "elements": ["W", "W", "W", "W", "W", "W", "W", "W", "W", "W", "C", "C", "C", "C", "C", "C", "C", "C", "C", "C", "W", "W", "W", "W", "W", "W", "W", "W", "W", "W", "C", "C", "C", "C", "C", "C", "C", "C", "C", "C", "W", "W", "W", "W", "W", "W", "W", "W", "W", "W", "C", "C", "C", "C", "C", "C", "C", "C", "C", "C", "Pd", "Pd", "Pd", "Pd", "Pd", "Pd", "Cu", "Cu", "Cu", "Cu", "Cu", "Cu", "Pd", "Pd", "Pd", "Pd", "Pd", "Pd", "Cu", "Cu", "Cu", "Cu", "Cu", "Cu", "Pd", "Pd", "Pd", "Pd", "Pd", "Pd", "Cu", "Cu", "Cu", "Cu", "Cu", "Cu", "Pd", "Pd", "Pd", "Pd", "Pd", "Pd", "Cu", "Cu", "Cu", "Cu", "Cu", "Cu"], "positions_angstrom": [[-5.817, 10.11, 12.288], [-4.377, 12.528, 12.308], [-4.396, 7.525, 12.307], [-2.891, 10.054, 12.317], [-2.828, 5.026, 12.291], [-1.443, 7.622, 12.298], [-1.423, 2.485, 12.334], [0.026, 5.064, 12.289], [-0.078, 0.018, 12.312], [1.41, 2.499, 12.293], [-1.458, 10.914, 10.903], [-4.356, 10.892, 10.888], [0.028, 8.386, 10.905], [-2.915, 8.388, 10.901], [1.473, 5.877, 10.897], [-1.431, 5.897, 10.897], [2.883, 3.353, 10.891], [-0.007, 3.366, 10.901], [-2.924, 13.419, 10.905], [1.437, 0.82, 10.91], [-5.818, 10.068, 9.473], [-4.366, 12.583, 9.475], [-4.357, 7.553, 9.475], [-2.908, 10.068, 9.477], [-2.898, 5.039, 9.474], [-1.448, 7.556, 9.476], [-1.454, 2.518, 9.478], [0.006, 5.04, 9.474], [-0.009, -0.005, 9.479], [1.447, 2.513, 9.474], [-1.453, 10.908, 8.089], [-4.36, 10.908, 8.089], [0.0, 8.391, 8.089], [-2.907, 8.391, 8.089], [1.453, 5.874, 8.089], [-1.453, 5.874, 8.089], [2.907, 3.356, 8.089], [0.0, 3.356, 8.089], [-2.907, 13.425, 8.089], [1.453, 0.839, 8.089], [-1.456, 12.587, 6.59], [-4.363, 12.587, 6.59], [-0.003, 10.07, 6.59], [-2.91, 10.07, 6.59], [1.45, 7.553, 6.59], [-1.456, 7.553, 6.59], [2.904, 5.036, 6.59], [-0.003, 5.036, 6.59], [4.357, 2.518, 6.59], [1.45, 2.518, 6.59], [-1.46, 10.909, 5.5], [-4.367, 10.909, 5.5], [-0.007, 8.392, 5.5], [-2.913, 8.392, 5.5], [1.447, 5.874, 5.5], [-1.46, 5.874, 5.5], [2.9, 3.357, 5.5], [-0.007, 3.357, 5.5], [-2.913, 13.426, 5.5], [1.447, 0.84, 5.5], [4.684, 4.128, 14.6], [0.026, 15.904, 14.695], [1.476, 5.706, 14.531], [0.746, 10.667, 14.674], [3.054, 8.847, 14.516], [-1.937, 11.681, 14.636], [3.892, 6.461, 14.556], [6.686, 5.824, 14.566], [0.632, 8.071, 14.557], [0.168, 13.172, 14.504], [2.928, 11.74, 14.564], [-2.0, 14.263, 14.52], [5.281, 6.283, 16.742], [3.67, 2.5, 16.746], [2.475, 7.393, 16.732], [1.614, 12.497, 16.735], [-0.088, 8.808, 16.811], [-0.96, 13.832, 16.768], [3.124, 4.962, 16.617], [5.837, 3.778, 16.816], [4.599, 8.762, 16.716], [-0.589, 11.302, 16.786], [2.157, 9.962, 16.732], [1.232, 15.06, 16.777], [4.43, 4.37, 18.885], [-0.172, 15.697, 18.885], [1.765, 5.628, 18.885], [0.796, 10.663, 18.885], [3.461, 9.404, 18.885], [-1.868, 11.922, 18.885], [3.945, 6.887, 18.885], [6.61, 5.628, 18.885], [1.281, 8.146, 18.885], [0.312, 13.18, 18.885], [2.977, 11.921, 18.885], [-2.352, 14.439, 18.885], [5.278, 6.258, 20.983], [3.582, 2.482, 20.983], [2.613, 7.516, 20.983], [1.644, 12.551, 20.983], [-0.051, 8.775, 20.983], [-1.02, 13.809, 20.983], [3.098, 4.999, 20.983], [5.762, 3.74, 20.983], [4.793, 8.775, 20.983], [-0.536, 11.292, 20.983], [2.129, 10.034, 20.983], [1.16, 15.068, 20.983]]}, "structure_relaxed_by_DFT": {"cell_angstrom": [[4.36, 2.517, 0.0], [-7.267, 12.586, 0.0], [0.0, 0.0, 26.483]], "elements": ["W", "W", "W", "W", "W", "W", "W", "W", "W", "W", "C", "C", "C", "C", "C", "C", "C", "C", "C", "C", "W", "W", "W", "W", "W", "W", "W", "W", "W", "W", "C", "C", "C", "C", "C", "C", "C", "C", "C", "C", "W", "W", "W", "W", "W", "W", "W", "W", "W", "W", "C", "C", "C", "C", "C", "C", "C", "C", "C", "C", "Pd", "Pd", "Pd", "Pd", "Pd", "Pd", "Cu", "Cu", "Cu", "Cu", "Cu", "Cu", "Pd", "Pd", "Pd", "Pd", "Pd", "Pd", "Cu", "Cu", "Cu", "Cu", "Cu", "Cu", "Pd", "Pd", "Pd", "Pd", "Pd", "Pd", "Cu", "Cu", "Cu", "Cu", "Cu", "Cu", "Pd", "Pd", "Pd", "Pd", "Pd", "Pd", "Cu", "Cu", "Cu", "Cu", "Cu", "Cu"], "positions_angstrom": [[-5.806, 10.122, 12.273], [-4.385, 12.516, 12.284], [-4.402, 7.504, 12.282], [-2.911, 10.062, 12.283], [-2.856, 5.034, 12.258], [-1.439, 7.608, 12.282], [-1.436, 2.506, 12.288], [0.009, 5.06, 12.27], [-0.099, 0.018, 12.3], [1.412, 2.529, 12.272], [-1.462, 10.919, 10.922], [-4.362, 10.892, 10.884], [0.02, 8.385, 10.899], [-2.923, 8.386, 10.917], [1.472, 5.879, 10.908], [-1.434, 5.898, 10.909], [2.878, 3.361, 10.896], [-0.006, 3.372, 10.905], [-2.936, 13.418, 10.926], [1.426, 0.828, 10.943], [-5.822, 10.067, 9.463], [-4.37, 12.584, 9.466], [-4.36, 7.554, 9.465], [-2.909, 10.067, 9.464], [-2.899, 5.038, 9.459], [-1.451, 7.555, 9.462], [-1.454, 2.52, 9.461], [0.005, 5.04, 9.46], [-0.011, -0.003, 9.47], [1.446, 2.515, 9.464], [-1.453, 10.908, 8.089], [-4.36, 10.908, 8.089], [0.0, 8.391, 8.089], [-2.907, 8.391, 8.089], [1.453, 5.874, 8.089], [-1.453, 5.874, 8.089], [2.907, 3.356, 8.089], [0.0, 3.356, 8.089], [-2.907, 13.425, 8.089], [1.453, 0.839, 8.089], [-1.456, 12.587, 6.59], [-4.363, 12.587, 6.59], [-0.003, 10.07, 6.59], [-2.91, 10.07, 6.59], [1.45, 7.553, 6.59], [-1.456, 7.553, 6.59], [2.904, 5.036, 6.59], [-0.003, 5.036, 6.59], [4.357, 2.518, 6.59], [1.45, 2.518, 6.59], [-1.46, 10.909, 5.5], [-4.367, 10.909, 5.5], [-0.007, 8.392, 5.5], [-2.913, 8.392, 5.5], [1.447, 5.874, 5.5], [-1.46, 5.874, 5.5], [2.9, 3.357, 5.5], [-0.007, 3.357, 5.5], [-2.913, 13.426, 5.5], [1.447, 0.84, 5.5], [4.817, 4.152, 14.548], [0.139, 15.963, 14.606], [1.458, 5.742, 14.443], [0.783, 10.675, 14.581], [2.931, 8.704, 14.414], [-1.902, 11.73, 14.582], [3.934, 6.416, 14.514], [6.801, 5.892, 14.482], [0.438, 8.04, 14.443], [0.209, 13.215, 14.461], [2.891, 11.831, 14.524], [-1.906, 14.325, 14.472], [5.344, 6.304, 16.649], [3.739, 2.535, 16.677], [2.501, 7.374, 16.687], [1.651, 12.515, 16.683], [-0.017, 8.84, 16.726], [-0.919, 13.84, 16.702], [3.183, 4.981, 16.545], [5.923, 3.798, 16.745], [4.606, 8.778, 16.619], [-0.537, 11.311, 16.708], [2.236, 9.978, 16.64], [1.263, 15.083, 16.712], [4.462, 4.353, 18.797], [-0.14, 15.681, 18.797], [1.798, 5.612, 18.797], [0.829, 10.646, 18.797], [3.493, 9.388, 18.797], [-1.836, 11.905, 18.797], [3.978, 6.87, 18.797], [6.642, 5.612, 18.797], [1.313, 8.129, 18.797], [0.344, 13.164, 18.797], [3.009, 11.905, 18.797], [-2.32, 14.422, 18.797], [5.31, 6.241, 20.894], [3.614, 2.465, 20.894], [2.645, 7.5, 20.894], [1.676, 12.534, 20.894], [-0.019, 8.758, 20.894], [-0.988, 13.793, 20.894], [3.13, 4.982, 20.894], [5.794, 3.724, 20.894], [4.826, 8.758, 20.894], [-0.503, 11.276, 20.894], [2.161, 10.017, 20.894], [1.192, 15.052, 20.894]]}, "work_of_adhesion_is_capped": "The calculated work to part is larger than the metal's own work of cohesion, so the work of adhesion is the latter. The work to part is the interface's, and a margin of under about 0.1 J/m² doesn't settle which would break first.", "run_times": ["search of a film's placings with PET-MAD (108 atoms): 73 s on 16 vCPUs (AMD EPYC).", "r²SCAN+rVV10 relaxation of a slab, 5 runs (48 to 108 atoms): 39 to 320 s each on 16 vCPUs (AMD EPYC, Intel Xeon)."]}